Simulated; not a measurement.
{"material": "amorphous SiO₂/largely crystalline HfO₂ with an oxide layer of 50% Ba and 50% Nd", "family": "dipole layers between amorphous silica and largely crystalline hafnia", "design": {"dopant": "Ba", "codopant": "Nd", "share": 50}, "added_cations_1e14_per_cm2": {"Ba": 3.63, "Nd": 3.63}, "method": "Learned potentials made this structure. NEP89 quenched the two films, and PET-MAD relaxed them, and then, with every mass set to 25 u, melted the middle of the stack at 5000 K, held it at 3200 K for 4.5 ps, cooled it to 1400 K in 9 ps and then to 100 K, and relaxed it. r²SCAN in our DFT code at 500 eV (PAW, Γ point, dipole correction) then relaxed it for up to 12 steps, towards 0.12 eV/Å. Atoms tagged 0 stayed where the potentials put them, and those tagged 2 moved as one body. The undoped stacks' and crystalline oxides' values were calculated beforehand in our DFT code, with the same PAW files. A threshold shift is the vacuum step of a blank, which is the same stack with a layer of HfO₂, less this stack's. The learned potential is poor for open 4f shells, so it melted La in place of Nd, and only the DFT relaxation tells the two apart. There Nd is trivalent, with its 4f electrons held in the core, so their levels are left out of the gap.", "check_against_measurements": "This method missed its check: for six elements, differences between mean shifts were 0.32 V off, where 0.25 was allowed and predicting no change gives 0.44. That supports a large change's direction, and not its size. The other quantities are unchecked. No measured shift was compared for Ba. No measured shift was compared for Nd.", "limits": "There is no silicon channel, gate metal or fixed charge, and the layer was put at the interface by hand. The potentials have no explicit long-range electrostatics. PET-MAD's energies favour large dipoles more than r²SCAN's do, so it probably exaggerates differences between layers. The slab's free faces can set its gap. The melt's height is fixed by an assumed volume for each oxide, which the added thickness mostly repeats.", "note": "This is one small glass. Its step scatters from glass to glass by 0.6 to 1.2 V, depending on the layer, so only the mean of many is a prediction. A state's shares are as our DFT code divides it among the atoms, and another division would give other shares.", "caution": "Some of these results are doubtful; see the notes after them.", "zero_of_the_shifts": "The blank only adds HfO₂ to HfO₂, which should shift nothing, yet its vacuum step lies 0.26 ± 0.05 V from that of the stack with no layer, for an unknown cause. So the zero of these shifts is unsure by about that much, and those from the blank were mostly more negative than the measured ones.", "threshold_shift_of_all_cells_V": {"mean": -1.04, "standard_error": 0.076, "cells": 128, "mean_from_the_stack_with_no_layer": -0.775}, "r2SCAN": {"vacuum_step_hafnia_less_silica_eV": -1.04, "slab_gap_eV": 4.043, "highest_filled_state_shares": {"O": 0.96, "Si": 0.02, "Hf": 0.0, "Ba": 0.01, "Nd": 0.01}, "lowest_empty_state_shares": {"O": 0.4, "Si": 0.0, "Hf": 0.6, "Ba": 0.0, "Nd": 0.0}, "threshold_shift_V": -0.484, "largest_force_left_eV_per_angstrom": 0.1, "dopants": {"Ba": {"effective_coordination_number": 5.79, "oxygen_bond_angstrom": 2.731, "share_of_its_oxygens_on_Si": 0.75, "share_of_its_oxygens_on_Hf": 0.4}, "Nd": {"effective_coordination_number": 5.71, "oxygen_bond_angstrom": 2.406, "share_of_its_oxygens_on_Si": 0.68, "share_of_its_oxygens_on_Hf": 0.41}}, "Si_O_Si_bridges": 39, "oxygens_on_one_Si": 19, "O_O_bonds": 0}, "structure_from_the_learned_potentials": {"cell_angstrom": [10.5, 10.5, 30.0], "elements": "O Si Si O O O Si O O O O Si O Si Si O Si Si O O O Si Si O O O O O O O O O Si O O O Si Si O O O Si O O O O Si O Si O Si O O O O Si O O Si Si O O Si Si O O Si O Si O O O Hf O O Hf O O Hf O O O Hf Hf Hf O O Hf O O Hf O O Hf O O O Hf O O O O O O Hf Hf O O O O O O O O O O O Hf Hf O O O O O O Hf Hf O O Hf O O Hf Hf Hf O O O O Hf O Hf Hf Hf O Ba Ba Nd O O O O Nd Nd Ba O O O O O Nd Ba", "tags": "110111100111101011111011101101111001010000000011000001100111110010010000122122112221122122111222111111122111211212221221112122122211222221111221111111111111111111", "positions_angstrom": [[5.704, 10.301, 10.757], [2.192, 8.402, 9.565], [0.545, 3.571, 9.029], [2.004, 1.445, 11.991], [10.14, 4.314, 10.174], [1.099, 0.265, 9.737], [1.484, 2.254, 13.296], [4.433, 6.752, 5.442], [5.133, 9.379, 5.938], [9.312, 9.422, 10.795], [4.884, 5.496, 9.694], [8.749, 4.996, 10.625], [2.095, 1.504, 14.581], [8.955, 9.348, 7.079], [9.021, 0.155, 12.106], [5.259, 4.156, 5.498], [6.718, 7.186, 14.654], [2.598, 0.11, 15.304], [3.834, 0.473, 16.317], [10.398, 2.678, 13.409], [8.591, 5.29, 12.16], [8.358, 6.497, 8.332], [5.138, 0.898, 17.179], [9.118, 1.673, 15.454], [3.641, 1.263, 9.862], [4.256, 7.725, 7.879], [8.81, 6.479, 9.865], [0.344, 2.397, 17.534], [6.817, 6.023, 8.256], [8.079, 3.671, 14.209], [6.076, 7.232, 13.146], [3.203, 9.547, 14.245], [8.901, 2.299, 13.991], [9.848, 2.943, 8.055], [9.446, 10.3, 8.293], [8.02, 9.461, 12.882], [4.066, 5.213, 5.876], [4.661, 0.009, 9.577], [5.896, 3.523, 7.908], [5.955, 1.586, 5.983], [10.474, 4.151, 5.765], [6.244, 3.152, 6.362], [1.408, 8.662, 8.116], [2.59, 8.597, 5.875], [10.284, 9.016, 6.153], [8.441, 7.936, 7.652], [3.293, 4.688, 13.774], [1.644, 2.778, 9.805], [6.064, 0.06, 6.596], [7.864, 3.404, 6.176], [1.165, 8.214, 6.582], [2.559, 4.74, 5.428], [1.379, 4.453, 7.932], [9.403, 1.238, 10.787], [5.486, 10.381, 18.426], [1.242, 4.994, 6.38], [0.971, 6.608, 6.411], [2.594, 6.765, 9.5], [2.118, 1.363, 10.384], [9.966, 0.048, 9.808], [8.1, 1.402, 12.906], [7.265, 4.33, 10.122], [9.262, 3.897, 6.84], [3.867, 6.323, 8.669], [3.58, 9.272, 9.616], [5.434, 0.229, 8.096], [4.122, 8.143, 6.281], [8.357, 7.145, 14.497], [6.134, 4.733, 8.97], [9.126, 5.378, 7.482], [7.634, 10.082, 6.439], [3.843, 5.244, 7.475], [10.213, 0.644, 16.744], [5.548, 7.724, 22.755], [5.547, 10.447, 22.561], [0.829, 2.493, 19.392], [9.048, 7.723, 22.753], [7.3, 5.237, 24.516], [10.201, 5.703, 18.054], [7.652, 9.215, 20.186], [9.05, 10.446, 22.562], [0.297, 2.796, 24.566], [9.048, 3.944, 24.143], [8.432, 4.207, 20.434], [4.604, 3.112, 19.655], [3.797, 5.238, 24.516], [9.046, 2.473, 22.753], [9.548, 8.813, 14.156], [3.797, 8.046, 24.568], [7.297, 2.796, 24.572], [8.932, 0.458, 20.33], [0.393, 1.203, 20.984], [9.188, 9.46, 15.959], [9.049, 9.193, 24.145], [0.298, 8.045, 24.568], [0.299, 10.488, 24.519], [7.56, 6.406, 20.904], [1.978, 5.545, 20.284], [6.24, 5.75, 15.27], [1.562, 8.434, 11.023], [5.867, 7.438, 18.711], [9.94, 5.162, 16.254], [1.954, 0.79, 19.024], [0.297, 5.238, 24.516], [2.048, 3.943, 24.143], [9.129, 7.797, 20.39], [3.768, 6.391, 20.895], [4.936, 2.352, 17.898], [7.298, 10.486, 24.519], [4.24, 1.382, 20.778], [4.61, 4.957, 18.758], [9.05, 5.197, 22.559], [6.193, 8.416, 15.566], [2.049, 10.446, 22.562], [5.548, 5.198, 22.56], [5.548, 2.472, 22.756], [7.12, 1.106, 20.948], [5.548, 3.944, 24.143], [7.297, 6.608, 23.043], [2.597, 3.584, 19.932], [8.38, 4.942, 18.657], [0.31, 6.665, 20.956], [2.048, 2.472, 22.754], [10.288, 10.429, 13.138], [3.798, 2.796, 24.569], [3.798, 1.357, 23.044], [5.617, 6.091, 20.051], [7.298, 8.045, 24.57], [2.047, 5.197, 22.56], [2.048, 9.193, 24.144], [9.118, 2.458, 19.814], [10.481, 9.292, 20.394], [0.297, 6.608, 23.042], [5.549, 9.194, 24.145], [0.296, 1.357, 23.043], [2.047, 7.724, 22.752], [3.798, 10.487, 24.52], [1.674, 6.217, 18.448], [9.292, 7.453, 18.458], [1.87, 10.07, 20.488], [0.487, 7.487, 13.777], [7.297, 1.358, 23.045], [3.797, 6.608, 23.042], [5.432, 10.232, 20.453], [1.329, 10.102, 16.146], [7.262, 3.63, 16.679], [3.953, 6.719, 16.882], [10.186, 5.31, 14.066], [6.426, 0.928, 16.24], [9.089, 0.185, 18.34], [0.163, 4.461, 19.771], [3.864, 5.584, 12.531], [7.418, 8.996, 17.52], [6.167, 4.775, 13.005], [6.958, 8.174, 10.938], [6.41, 3.944, 20.286], [4.516, 3.71, 14.198], [2.0, 3.799, 13.253], [2.632, 5.784, 14.78], [3.702, 9.254, 20.488], [2.609, 7.693, 12.9], [5.768, 0.097, 13.818]]}, "structure_after_r2SCAN": {"cell_angstrom": [10.5, 10.5, 30.0], "elements": "O Si Si O O O Si O O O O Si O Si Si O Si Si O O O Si Si O O O O O O O O O Si O O O Si Si O O O Si O O O O Si O Si O Si O O O O Si O O Si Si O O Si Si O O Si O Si O O O Hf O O Hf O O Hf O O O Hf Hf Hf O O Hf O O Hf O O Hf O O O Hf O O O O O O Hf Hf O O O O O O O O O O O Hf Hf O O O O O O Hf Hf O O Hf O O Hf Hf Hf O O O O Hf O Hf Hf Hf O Ba Ba Nd O O O O Nd Nd Ba O O O O O Nd Ba", "tags": "110111100111101011111011101101111001010000000011000001100111110010010000122122112221122122111222111111122111211212221221112122122211222221111221111111111111111111", "positions_angstrom": [[5.696, 10.259, 10.75], [2.183, 8.382, 9.564], [0.545, 3.571, 9.029], [1.9, 1.465, 11.979], [10.129, 4.289, 10.196], [1.067, 0.253, 9.742], [1.322, 2.29, 13.243], [4.433, 6.752, 5.442], [5.133, 9.379, 5.938], [9.255, 9.382, 10.777], [4.891, 5.507, 9.696], [8.735, 4.982, 10.628], [1.885, 1.535, 14.552], [8.955, 9.348, 7.079], [8.922, 0.096, 12.078], [5.259, 4.156, 5.498], [6.601, 7.143, 14.653], [2.406, 0.131, 15.241], [3.656, 0.51, 16.234], [10.224, 2.697, 13.339], [8.515, 5.3, 12.154], [8.358, 6.497, 8.332], [4.957, 0.916, 17.112], [8.932, 1.676, 15.373], [3.626, 1.228, 9.908], [4.256, 7.725, 7.879], [8.814, 6.461, 9.861], [0.095, 2.408, 17.452], [6.817, 6.023, 8.256], [7.891, 3.65, 14.101], [5.975, 7.214, 13.137], [3.007, 9.553, 14.191], [8.725, 2.283, 13.898], [9.848, 2.943, 8.055], [9.446, 10.3, 8.293], [7.915, 9.389, 12.838], [4.066, 5.213, 5.876], [4.652, -0.012, 9.575], [5.896, 3.523, 7.908], [5.955, 1.586, 5.983], [10.474, 4.151, 5.765], [6.244, 3.152, 6.362], [1.408, 8.662, 8.116], [2.59, 8.597, 5.875], [10.284, 9.016, 6.153], [8.441, 7.936, 7.652], [3.144, 4.712, 13.659], [1.655, 2.763, 9.766], [6.064, 0.06, 6.596], [7.864, 3.404, 6.176], [1.165, 8.214, 6.582], [2.559, 4.74, 5.428], [1.379, 4.453, 7.932], [9.355, 1.198, 10.793], [5.269, 10.395, 18.361], [1.242, 4.994, 6.38], [0.971, 6.608, 6.411], [2.578, 6.751, 9.473], [2.086, 1.349, 10.378], [9.94, 0.021, 9.818], [7.961, 1.332, 12.841], [7.259, 4.318, 10.116], [9.262, 3.897, 6.84], [3.867, 6.323, 8.669], [3.568, 9.257, 9.609], [5.434, 0.229, 8.096], [4.122, 8.143, 6.281], [8.234, 7.086, 14.486], [6.134, 4.733, 8.97], [9.126, 5.378, 7.482], [7.634, 10.082, 6.439], [3.843, 5.244, 7.475], [9.999, 0.634, 16.67], [5.31, 7.805, 22.678], [5.309, 10.528, 22.485], [0.601, 2.562, 19.295], [8.81, 7.804, 22.677], [7.062, 5.318, 24.439], [9.965, 5.808, 17.985], [7.4, 9.297, 20.108], [8.812, 10.528, 22.485], [0.059, 2.878, 24.489], [8.81, 4.025, 24.066], [8.207, 4.288, 20.358], [4.389, 3.163, 19.552], [3.559, 5.319, 24.44], [8.808, 2.554, 22.677], [9.41, 8.759, 14.15], [3.559, 8.127, 24.492], [7.059, 2.877, 24.495], [8.693, 0.548, 20.245], [0.159, 1.294, 20.901], [8.979, 9.447, 15.928], [8.811, 9.274, 24.068], [0.06, 8.126, 24.491], [0.06, 10.569, 24.442], [7.329, 6.48, 20.834], [1.744, 5.604, 20.198], [6.099, 5.692, 15.209], [1.528, 8.414, 11.006], [5.661, 7.509, 18.672], [9.731, 5.171, 16.218], [1.738, 0.862, 18.958], [0.059, 5.319, 24.44], [1.81, 4.024, 24.066], [8.881, 7.881, 20.318], [3.527, 6.452, 20.823], [4.776, 2.382, 17.812], [7.06, 10.567, 24.442], [4.027, 1.458, 20.692], [4.382, 5.019, 18.678], [8.811, 5.278, 22.482], [6.067, 8.354, 15.578], [1.81, 10.527, 22.485], [5.31, 5.279, 22.484], [5.31, 2.554, 22.679], [6.882, 1.187, 20.873], [5.31, 4.025, 24.066], [7.059, 6.69, 22.966], [2.373, 3.651, 19.815], [8.159, 5.024, 18.587], [0.062, 6.742, 20.872], [1.81, 2.553, 22.677], [10.158, 10.383, 13.154], [3.56, 2.878, 24.492], [3.559, 1.438, 22.968], [5.379, 6.145, 19.978], [7.06, 8.126, 24.494], [1.809, 5.278, 22.483], [1.81, 9.274, 24.067], [8.883, 2.54, 19.725], [10.227, 9.385, 20.321], [0.059, 6.689, 22.965], [5.311, 9.275, 24.068], [0.058, 1.438, 22.967], [1.809, 7.805, 22.675], [3.56, 10.568, 24.443], [1.447, 6.302, 18.376], [9.026, 7.553, 18.384], [1.63, 10.147, 20.416], [0.324, 7.41, 13.742], [7.059, 1.439, 22.968], [3.559, 6.69, 22.966], [5.21, 10.273, 20.388], [1.149, 10.103, 16.101], [7.186, 3.579, 16.626], [3.793, 6.723, 16.791], [10.002, 5.274, 14.03], [6.266, 0.874, 16.199], [8.825, 0.255, 18.256], [-0.064, 4.534, 19.689], [3.711, 5.663, 12.458], [7.205, 9.064, 17.511], [6.026, 4.833, 12.994], [6.895, 8.095, 10.911], [6.188, 4.015, 20.2], [4.352, 3.692, 14.015], [1.805, 3.849, 13.189], [2.508, 5.788, 14.705], [3.461, 9.336, 20.448], [2.42, 7.669, 12.937], [5.658, -0.0, 13.785]]}, "notes_on_the_results": {"known_limit": "Where our DFT code holds a lanthanide's 4f shell in the core, it uses pslibrary's PAW files with an added f projector. That projector was set by agreement with VASP, so a repeat in VASP isn't wholly independent. "}, "run_times": ["melt and quench of 2 cells with the learned potential PET-MAD, 64 runs (162 atoms): 2,136 to 4,537 s each on 4 vCPUs (AMD EPYC, Intel Xeon).", "r²SCAN relaxation in our DFT code, 128 runs (162 atoms): 134 to 1,223 s each on 16 vCPUs (AMD EPYC, Intel Xeon).", "HSE06 single point in our DFT code, 4 runs (162 atoms): 414 to 756 s each on 16 vCPUs (AMD EPYC, Intel Xeon)."]}